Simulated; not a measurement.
{"formula": "NaSrBiSe3", "space_group": "P2_1/m", "property": "Bader charges", "method": {"name": "r²SCAN+rVV10, with Bader's analysis of the density", "program": "our DFT code", "known_error": "In our tests on over 100 crystals, our DFT code's and VASP's mean charges of an element differed by 0.01 e in the median, and by about 0.3 e at most, in perchlorates, where our DFT code's match a calculation with all the electrons."}, "notes": ["Sites are numbered by element in the order of the structure's list, and are given only where an element's atoms differ by 0.05 e or more.", "A Bader charge is not an oxidation state: in a salt it's usually smaller, and in an alloy it also counts how the atoms share the space.", "Our own script averages the atoms' charges, and gives any maximum of the density on a bond between two like atoms of a non-metal or metalloid to those atoms.", "The values leave out spin–orbit coupling.", "The remaining notes are on the crystal's structure and ground state.", "Without spin–orbit coupling, the gap in r²SCAN+rVV10 of a compound of Pb, Bi or Po can be far wider than the real one, as it is in PbTe and Bi₂Te₃.", "With spin–orbit coupling a gap in r²SCAN+rVV10 is usually too narrow, so it needn't be nearer the real one than the gap without."], "structure": {"cell": {"a": 7.483, "b": 4.271, "c": 10.503, "beta": 89.98}, "sites": [["Na", "2e", 0.2501, 0.25, 0.0028], ["Sr", "2e", 0.5842, 0.25, 0.3274], ["Bi", "2e", 0.905, 0.25, 0.6841], ["Se", "2e", 0.2424, 0.25, 0.4951], ["Se", "2e", 0.5979, 0.25, 0.8341], ["Se", "2e", 0.93, 0.25, 0.1703]], "relaxed_in": "r²SCAN+rVV10", "starting_structure": "a calculated one from the Alexandria database"}, "values": {"mean_charges_e": {"Na": 0.86, "Sr": 1.49, "Bi": 1.18, "Se": -1.17}, "charges_of_unlike_sites_e": {"Se1": -1.18, "Se2": -1.24, "Se3": -1.11}, "mean_basin_volumes_Å3": {"Na": 9.9, "Sr": 19.2, "Bi": 24.3, "Se": 38.2}}, "ground_state": {"method": "r²SCAN+rVV10", "program": "our DFT code", "energy_above_hull_meV_per_atom": 27, "magnetic_order": "none"}, "run_times": {"this_property": ["Our DFT code, r²SCAN+rVV10 single point with Bader charges (12 atoms, 120 k-points): 17 s on 16 vCPUs (Intel Xeon)."]}}